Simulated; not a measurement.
{"material": "amorphous Zn₅₈In₄₂ oxide", "family": "amorphous oxide semiconductors", "design": {"base": "In", "second": "Zn", "second_percent": 58, "third": null, "third_percent": 0, "fourth": null, "fourth_percent": 0}, "nominal_atomic_percent": {"In": 19.0, "O": 54.75, "Zn": 26.24}, "method": "One cell of this glass, which learned potentials quenched from the melt and DFT then relaxed. One cell's values scatter about the glass's. Springs kept the hot anions from pairing. So fast a quench leaves more disorder than a real glass has, and the composition may really crystallise or unmix. VASP then calculated the cells in r²SCAN+rVV10 at one k-point, without spin. A cell counts as relaxed if no force is over 0.15 eV/Å. A learned potential proposes how the ions follow a strain or a field, and directions in which it slides are pinned. That can leave one cell's modulus a fifth too high. The moduli are Voigt's averages, an upper bound. Neighbours are counted within 1.32 times the cation's usual distance to its three nearest anions, and their means are over the cations. The mean bond length averages each kind of bond's median. The formation energy is from the elements' crystals and molecules, whose runs had their own cutoff and k-meshes, with no correction. The electrons' responses are plain r²SCAN's. ε∞ is from our DFT code, by perturbation theory on a 3×3×3 mesh, with the cells as VASP had relaxed them. The ions' part of κ is VASP's, with Born charges from a finite field at one k-point. The spectrum is VASP's, of independent electrons on a 3×3×3 mesh, with the empty bands raised by HSE06's shift. Tauc's line is fitted where α is 30,000 to 200,000 per cm, and no gap is given where it ends well below the cells' lowest transitions. The index is at 633 nm, from our DFT code's ε∞, with that spectrum's dispersion.", "check_against_measurements": {"summary": "Against measurements on dense films and bulk glasses of oxides and oxynitrides, this method's mean error, and its root-mean-square error in a change, were: density 1% low and 5% (45 cases); Young's modulus 18% low and 21% (29 cases); index 1% high and 3% (34 cases); dielectric constant κ 3% low and 37% (76 cases); Tauc gap 13% low and 23% (31 cases, and 1 with no value). Over amorphous materials of all sorts, they were 1% high and 2% for 50 bond lengths, and 1% high and 13% for 53 coordination numbers. No formation energy or thermal conductivity was compared. Those cases had ε∞ from VASP's finite field at one k-point, so the index and κ with our DFT code's ε∞ haven't been compared with measurements.", "properties": {"density": {"bar": "met", "least_change_taken_as_resolved": "12%"}, "Young's modulus": {"bar": "missed, with an error in a change of 21% (23% among films), against a bar of 11% and 64% for predicting no change", "least_change_taken_as_resolved": "26%"}, "refractive index": {"bar": "missed, with an error in a change of 4.1% among films, against a bar of 3.5% and 19% for predicting no change", "least_change_taken_as_resolved": "7%"}, "dielectric constant κ": {"bar": "missed, with an error in a change of 37% (45% among films), against a bar of 15% and 90% for predicting no change", "least_change_taken_as_resolved": "57%"}, "mean bond length": {"bar": "missed, with an error in a change of 2.7% among films, against a bar of 2% and 22% for predicting no change", "least_change_taken_as_resolved": "4%"}, "mean coordination number": {"bar": "missed, with an error in a change of 13% (15% among films), against a bar of 10% and 69% for predicting no change", "least_change_taken_as_resolved": "17%"}}}, "atoms_in_the_cell": {"In": 18, "O": 53, "Zn": 26}, "density_g_per_cm3": 6.239, "youngs_modulus_gpa": 103.969, "mean_coordination": 4.75, "mean_bond_length_angstrom": 2.066, "formation_energy_ev_per_atom": -1.642, "static_dielectric_constant": 12.861, "refractive_index": 2.243, "bulk_modulus_gpa": 115.987, "shear_modulus_gpa": 38.49, "electronic_dielectric_constant": 4.544, "hse06_gap_between_levels_at_gamma_ev": 2.017, "failures": [], "structure_from_the_learned_potential": {"cubic_cell_side_angstrom": 10.757, "positions_angstrom": {"In": [[9.371, 9.855, 3.453], [5.64, 2.121, 0.734], [2.493, 6.714, 1.074], [7.782, 7.891, 9.577], [4.227, 0.543, 6.484], [3.723, 9.742, 1.094], [4.923, 6.245, 6.916], [10.708, 5.539, 10.14], [0.116, 2.711, 8.077], [5.437, 3.571, 5.26], [0.402, 8.831, 0.261], [7.871, 6.392, 4.601], [7.177, 8.958, 6.427], [4.886, 3.039, 8.522], [1.101, 1.028, 1.018], [7.998, 5.277, 7.561], [0.03, 4.3, 2.29], [2.064, 9.66, 3.802]], "O": [[4.176, 3.247, 1.818], [7.145, 2.273, 5.26], [9.711, 9.002, 9.457], [3.184, 2.17, 7.533], [4.152, 7.883, 0.092], [9.594, 2.604, 3.173], [0.678, 2.891, 5.917], [5.542, 0.012, 0.342], [7.695, 0.173, 2.777], [2.596, 10.349, 5.718], [1.921, 8.553, 1.948], [10.345, 10.407, 1.555], [5.998, 1.361, 7.74], [2.984, 7.91, 4.691], [1.327, 2.5, 2.531], [2.846, 0.345, 2.424], [7.194, 9.576, 8.452], [0.448, 8.714, 6.749], [8.349, 1.188, 10.582], [3.276, 7.267, 7.618], [0.768, 4.738, 8.311], [9.49, 4.092, 0.388], [8.774, 3.377, 8.107], [3.954, 2.174, 4.871], [1.006, 5.197, 3.972], [9.183, 6.379, 8.959], [8.504, 10.26, 5.463], [5.187, 8.973, 2.54], [2.033, 10.24, 10.52], [8.788, 4.747, 5.607], [8.879, 5.354, 2.828], [5.988, 4.39, 7.116], [6.225, 5.648, 1.052], [1.641, 7.242, 9.864], [0.27, 10.686, 4.396], [1.081, 2.024, 9.86], [6.394, 6.53, 8.617], [3.838, 6.184, 2.563], [1.542, 4.821, 0.751], [3.912, 2.054, 10.206], [3.9, 10.187, 8.426], [3.658, 4.916, 5.67], [7.422, 8.143, 0.81], [10.451, 6.971, 0.947], [6.42, 4.845, 3.971], [9.673, 0.939, 7.616], [8.424, 8.051, 3.495], [6.392, 3.504, 9.987], [5.641, 10.108, 5.407], [5.996, 7.349, 5.48], [3.833, 4.797, 9.393], [7.118, 2.858, 2.003], [8.439, 7.271, 6.582]], "Zn": [[3.24, 8.492, 9.2], [8.819, 7.135, 1.853], [8.65, 1.567, 1.712], [2.362, 5.785, 8.555], [4.839, 8.525, 4.377], [0.318, 1.876, 4.205], [5.145, 4.761, 2.48], [8.034, 3.487, 3.919], [10.346, 10.368, 6.328], [5.522, 7.366, 1.504], [2.898, 3.577, 0.128], [8.992, 0.009, 9.241], [2.318, 8.555, 6.47], [7.865, 1.87, 7.074], [10.644, 4.631, 5.36], [5.702, 10.664, 9.112], [5.582, 5.417, 10.023], [6.953, 0.513, 4.529], [3.216, 2.15, 3.082], [8.307, 2.984, 9.944], [2.589, 3.264, 6.018], [7.81, 4.579, 1.341], [10.058, 7.738, 7.79], [6.767, 9.808, 1.565], [2.663, 0.905, 9.16], [2.75, 6.022, 4.208]]}}, "structure_relaxed_by_dft": {"cubic_cell_side_angstrom": 10.709, "positions_angstrom": {"In": [[9.318, 9.822, 3.442], [5.628, 2.107, 0.726], [2.486, 6.68, 1.057], [7.743, 7.852, 9.535], [4.203, 0.547, 6.45], [3.702, 9.704, 1.075], [4.908, 6.225, 6.886], [10.668, 5.498, 10.091], [0.122, 2.684, 8.03], [5.419, 3.556, 5.238], [0.391, 8.792, 0.252], [7.852, 6.361, 4.585], [7.147, 8.919, 6.396], [4.857, 3.034, 8.487], [1.098, 1.037, 1.014], [7.957, 5.24, 7.535], [0.039, 4.282, 2.295], [2.047, 9.61, 3.775]], "O": [[4.163, 3.235, 1.799], [7.115, 2.269, 5.242], [9.667, 8.952, 9.41], [3.156, 2.167, 7.501], [4.134, 7.83, 0.085], [9.557, 2.576, 3.155], [0.674, 2.857, 5.895], [5.504, 0.005, 0.336], [7.653, 0.185, 2.765], [2.568, 10.325, 5.682], [1.904, 8.513, 1.928], [10.279, 10.379, 1.536], [5.966, 1.361, 7.695], [2.966, 7.877, 4.664], [1.332, 2.509, 2.519], [2.818, 0.35, 2.397], [7.169, 9.542, 8.416], [0.448, 8.646, 6.707], [8.257, 1.167, 10.529], [3.265, 7.234, 7.575], [0.737, 4.724, 8.22], [9.458, 4.053, 0.395], [8.745, 3.352, 8.069], [3.946, 2.156, 4.849], [1.006, 5.173, 3.975], [9.123, 6.32, 8.95], [8.466, 10.226, 5.447], [5.15, 8.951, 2.527], [2.011, 10.19, 10.455], [8.75, 4.714, 5.594], [8.857, 5.331, 2.827], [5.961, 4.365, 7.096], [6.219, 5.63, 1.053], [1.613, 7.21, 9.8], [0.27, 10.629, 4.366], [1.077, 2.044, 9.826], [6.348, 6.524, 8.572], [3.833, 6.163, 2.544], [1.534, 4.8, 0.752], [3.899, 2.028, 10.156], [3.876, 10.131, 8.361], [3.645, 4.894, 5.647], [7.388, 8.111, 0.81], [10.411, 6.928, 0.949], [6.396, 4.837, 3.963], [9.649, 0.925, 7.585], [8.385, 8.019, 3.485], [6.36, 3.508, 9.944], [5.604, 10.06, 5.386], [5.979, 7.31, 5.45], [3.803, 4.782, 9.356], [7.084, 2.841, 2.007], [8.413, 7.236, 6.568]], "Zn": [[3.221, 8.447, 9.15], [8.774, 7.101, 1.841], [8.636, 1.551, 1.694], [2.337, 5.753, 8.483], [4.815, 8.486, 4.357], [0.329, 1.862, 4.195], [5.133, 4.734, 2.475], [8.011, 3.465, 3.906], [10.314, 10.31, 6.299], [5.498, 7.333, 1.519], [2.881, 3.554, 0.13], [8.91, 10.704, 9.184], [2.32, 8.53, 6.444], [7.842, 1.844, 7.041], [10.613, 4.626, 5.39], [5.672, 10.617, 9.071], [5.55, 5.42, 9.986], [6.905, 0.519, 4.505], [3.211, 2.145, 3.067], [8.266, 2.97, 9.898], [2.571, 3.256, 5.978], [7.785, 4.555, 1.344], [10.021, 7.676, 7.771], [6.74, 9.772, 1.555], [2.636, 0.894, 9.107], [2.746, 5.994, 4.189]]}}, "run_times": ["r²SCAN response to a field in our DFT code, 4 runs (97 to 104 atoms): 32 to 43 s each on one H100."]}